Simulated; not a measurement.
{"formula": "ZnGaAlS4", "space_group": "I-4", "property": "electric field gradients and quadrupole couplings", "method": {"name": "r²SCAN", "program": "dft", "known_error": "In our tests on 74 crystals, 83 quadrupole couplings of various elements lay typically 10% from the measured ones, and within 25% four times in five, though small ones can be far off."}, "notes": ["The gradients are for atoms at rest. Vzz is the tensor's principal value of largest size. A coupling is the size of eQVzz/h, for the isotope's tabulated quadrupole moment Q (Stone, IAEA, INDC(NDS)-0833, 2021).", "The remaining notes are on the crystal's structure and ground state.", "The gap in r²SCAN is typically 20 to 30% too narrow, by our tests."], "structure": {"cell": {"a": 5.311, "c": 10.383}, "sites": [["Zn", "2a", 0, 0, 0], ["Ga", "2c", 0, 0.5, 0.25], ["Al", "2b", 0, 0, 0.5], ["S", "8g", 0.2406, 0.2466, 0.6284]], "relaxed_in": "r²SCAN", "starting_structure": "a calculated one from the Materials Project"}, "values": {"sites": {"Zn": {"Vzz_1e21_V_per_m2": 1.2, "asymmetry": 0.0, "isotope": "67Zn", "quadrupole_coupling_size_MHz": 3.54, "highest_NQR_line_MHz": 1.06}, "Ga": {"Vzz_1e21_V_per_m2": -0.64, "asymmetry": 0.0, "isotope": "69Ga", "quadrupole_coupling_size_MHz": 2.66, "highest_NQR_line_MHz": 1.33}, "Al": {"Vzz_1e21_V_per_m2": 0.037, "asymmetry": 0.0, "Vzz_axis": "along c", "isotope": "27Al", "quadrupole_coupling_size_MHz": 0.129, "highest_NQR_line_MHz": 0.039}, "S": {"Vzz_1e21_V_per_m2": -8.89, "asymmetry": 0.56, "isotope": "33S", "quadrupole_coupling_size_MHz": 14.9, "highest_NQR_line_MHz": 7.83}}}, "ground_state": {"method": "r²SCAN", "program": "dft", "energy_above_hull_meV_per_atom": 3, "magnetic_order": "none"}, "notes_on_the_results": {"notes": ["By Löwdin's projections, Al's p orbital along the axis of Vzz holds 0.51 electrons, and the two across it 0.54 each on average. These counts move charge from anions to cations, so they compare only between sites with like neighbours, and to about 0.03 electron. In our tests an imbalance of under 0.2 electron followed the gradient poorly."]}, "run_times": {"this_property": ["r²SCAN single point with electric field gradients (7 atoms, 245 k-points): 8 s on 4 vCPUs (AMD EPYC).", "r²SCAN single point (7 atoms, 245 k-points): 12 s on 4 vCPUs (AMD EPYC).", "Together these used 80 vCPU-seconds."]}}